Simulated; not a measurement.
{"guest": "P", "face": "θ-CuAl₂(001)", "about": "P in place of Cu, from the face inwards. That bears on whether it gathers at the face of a growing film of CuAl2, or is buried in it. The face was cut from the crystal with a = 6.04, c = 4.87 Å, with Al outermost.", "method": "Plane-wave PAW DFT in VASP 6.6.1, with its usual datasets at 450 eV. rev-vdW-DF2 made the structures, from the proposals of the learned potential PET-MAD. RPBE, BEEF-vdW and r²SCAN+rVV10 are single points on those, with all lengths scaled to each one's own lattice. The face is an ideal one, in a small cell with no other defect, and energies are electronic unless they say otherwise. The slab is Al48Cu20, 11.9 Å thick with its lowest 24 atoms held, in a cell of 0.73 nm² by 25.7 Å. Its k-mesh is 3×3 for structures and 4×4 shifted for energies, which are extrapolated from a Gaussian smearing of 0.2 eV, and have a dipole correction. The slab's runs have no spin, and each state was tested for a magnet from one start in rev-vdW-DF2. Against rev-vdW-DF2's, lengths are +1.1% in RPBE, +0.4% in BEEF-vdW, -1.1% in r²SCAN+rVV10. The guest is counted from PH3 less 3/2 H2, in the gas, and the atom that it replaces from solid Cu, which needn't be in equilibrium with this compound.", "search": "One Cu atom was replaced in each of 2 of its planes. At each site, PET-MAD relaxed 32 starts up to 1.5 Å off the site, and DFT the lowest one or two that stayed within 2.4 Å of it and left the other atoms on theirs. Any structure in which whole planes of the film had slid was set aside, even if lower, since these values are for the unfaulted film. The guest may be lower between the atoms, on top of the face, or where a neighbour has filled the site, none of which is sought here, and nor is any barrier.", "known_errors": ["Our check against measurements, mostly quoted ones, had only lone atoms in pure metals, with no halogen and only two on a lattice site. It added the interstitials' zero-point energies. For the deepest H's energy against the enthalpy of solution in the bulk, in 14 cases (H), rev-vdW-DF2 was off by a mean 0.11 eV (24% of their mean size), and by 21% in the changes between them, which met our mark. The first figure is 42% in RPBE, 52% in BEEF-vdW and 23% in r²SCAN+rVV10. For the face's state against the deepest, beside the enthalpy of segregation, in 15 cases (C, S, Si and H), rev-vdW-DF2 was off by a mean 0.29 eV (23% of their mean size), and by 56% in the changes between them, which missed our mark. The first figure is 25% in RPBE, 25% in BEEF-vdW and 30% in r²SCAN+rVV10. Those on a lattice site were off by 0.70 eV (50%) and 0.75 eV (79%), against measurements that we had marked beforehand as weak.", "In random samples, the differences between a case's states and tops moved by a mean 0.01 eV (1% of their mean size) and at most 0.10 eV, in 174 cases, with two more k-points each way in rev-vdW-DF2. Lone atoms' formation energies then moved by a mean 0.01 eV (1% of their mean size) and at most 0.14 eV, in 171 cases. The Bader charges' grid wasn't tested.", "Our DFT code, a second code with its own datasets, differed on the energies between states and tops by a mean 0.02 eV (1% of their mean size) and at most 0.14 eV, in 122 cases, and in r²SCAN+rVV10 by a mean 0.02 eV (1% of their mean size) and at most 0.15 eV, in 122 cases. It didn't repeat the formation energies.", "On lattice sites, a larger slab moved those differences in rev-vdW-DF2 by a mean 0.11 eV (13% of their mean size) and at most 0.53 eV, in 18 cases, and the formation energies by a mean 0.09 eV (5% of their mean size) and at most 0.59 eV, in 20 cases.", "Between the atoms, a larger slab moved those differences in rev-vdW-DF2 by a mean 0.08 eV (4% of their mean size) and at most 0.37 eV, in 9 cases, and the formation energies by a mean 0.05 eV (4% of their mean size) and at most 0.20 eV, in 9 cases.", "With three times the starts, on the same potential, 1 of 119 states and 1 of 15 tops were new or over 0.05 eV lower."], "sites": [{"site_under_the_outermost_atoms_Å": 1.0, "the_guest_lies": "beside or over the vacancy, rather than in it", "formation_energy_eV": {"rev-vdW-DF2": -0.56, "RPBE": -0.2, "BEEF-vdW": -0.51, "r²SCAN+rVV10": -0.46, "range": "0.36 eV, 83% of their mean size", "signs": "agree"}, "energy_over_that_at_3.5_Å_eV": {"rev-vdW-DF2": -1.34, "RPBE": -1.45, "BEEF-vdW": -1.46, "r²SCAN+rVV10": -1.62, "range": "0.28 eV, 19% of their mean size", "signs": "agree"}, "in_rev-vdW-DF2": {"move_off_the_site_Å": 2.1, "height_over_the_clean_face's_outermost_atoms_Å": 1.12, "nearest_neighbours_Å": {"Al": [2.48, 2.48, 2.48, 2.48]}, "bader_charge_e": -1.88, "largest_move_of_a_film_atom_Å": 0.09, "it_and_its_neighbours_Å": "P 0.00 0.00 1.12; Al 2.06 0.81 0.02; Al -0.81 2.06 0.02; Al 0.81 -2.06 0.02; Al -2.06 -0.81 0.02"}}, {"site_under_the_outermost_atoms_Å": 3.5, "the_guest_lies": "in the site", "formation_energy_eV": {"rev-vdW-DF2": 0.78, "RPBE": 1.25, "BEEF-vdW": 0.96, "r²SCAN+rVV10": 1.16, "range": "0.47 eV, 45% of their mean size", "signs": "agree"}, "in_rev-vdW-DF2": {"move_off_the_site_Å": 0.02, "height_over_the_clean_face's_outermost_atoms_Å": -3.44, "nearest_neighbours_Å": {"Cu": [2.38, 2.59], "Al": [2.66, 2.66, 2.66, 2.67, 2.69, 2.69, 2.7, 2.7]}, "bader_charge_e": -1.88, "largest_move_of_a_film_atom_Å": 0.15, "it_and_its_neighbours_Å": "P 0.00 0.00 -3.44; Cu 0.01 0.00 -5.82; Cu -0.01 0.00 -0.86; Al 2.20 0.79 -2.17; Al 0.79 -2.20 -2.17; Al -0.80 2.20 -2.17; Al -2.20 -0.80 -2.17; Al -2.21 0.84 -4.74; Al -0.83 -2.21 -4.74; Al 0.84 2.21 -4.74; Al 2.21 -0.84 -4.74"}}], "run_times": ["rev-vdW-DF2 single points on a crystal at several volumes in VASP, 2 runs (1 to 6 atoms): 406 to 532 s each on 16 vCPUs (AMD EPYC).", "RPBE single points on a crystal at several volumes in VASP, 2 runs (1 to 6 atoms): 24 to 125 s each on 16 vCPUs (AMD EPYC).", "BEEF-vdW single points on a crystal at several volumes in VASP, 2 runs (1 to 6 atoms): 333 to 625 s each on 16 vCPUs (AMD EPYC).", "r²SCAN+rVV10 single points on a crystal at several volumes in VASP, 2 runs (1 to 6 atoms): 81 to 693 s each on 16 vCPUs (AMD EPYC).", "a search with the learned potential PET-MAD, 3 runs (68 atoms): 65 to 114 s each on 16 vCPUs (AMD EPYC).", "rev-vdW-DF2 relaxation of a slab in VASP, with the learned potential PET-MAD choosing the steps, 4 runs (68 atoms): 748 to 956 s each on 16 vCPUs (AMD EPYC, Intel Xeon).", "rev-vdW-DF2 single point on a slab in VASP, with Bader's charges by critic2, 3 runs (68 atoms): 408 to 847 s each on 16 vCPUs (AMD EPYC).", "RPBE, BEEF-vdW and r²SCAN+rVV10 single points on a slab in VASP, 3 runs (68 atoms): 2,288 to 2,939 s each on 16 vCPUs (AMD EPYC).", "rev-vdW-DF2 test for spin in VASP, 3 runs (68 atoms): 1,622 to 4,615 s each on 16 vCPUs (AMD EPYC).", "rev-vdW-DF2 relaxation of a molecule, and its single points in four functionals, in VASP, 2 runs (2 to 4 atoms): 132 to 197 s each on 16 vCPUs (AMD EPYC)."]}